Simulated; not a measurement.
{"title": "B(CH₃)₃(g) → B(CH₃)₂* + CH₃*, at the two atoms of one dimer (bare Si and bare Si) on otherwise Cl-covered Si(001)-2×1", "sort": "dissociative adsorption", "process": "epitaxy on Si from the vapour, or its doping, pretreatment or contamination", "equation": "B(CH₃)₃(g) → B(CH₃)₂* + CH₃*", "surface": "Cl-covered Si(001)-2×1: rows of dimers, eight to a cell. Each dangling bond bears Cl, except at the reacting site. The site is the two atoms of one dimer (Si and Si), which are bare. What it costs to uncover a site isn't counted. In the equation, * marks a group on the surface.", "molecules": ["trimethylborane"], "series": [{"series": "dissociative adsorption, as the reaction changes (crystal: Si; face: (001)-2×1; cover of the other sites: Cl; at the two atoms of one dimer (bare Si and bare Si))", "what_changes": "the reaction", "here": "B(CH₃)₃(g) → B(CH₃)₂* + CH₃*"}, {"series": "dissociative adsorption, as the cover of the other sites changes (reaction: B(CH₃)₃(g) → B(CH₃)₂* + CH₃*; crystal: Si; face: (001)-2×1; at the two atoms of one dimer (bare Si and bare Si))", "what_changes": "the cover of the other sites", "here": "Cl"}], "method": {"slab": "The slab has 7 atomic layers, and was built at the bulk's r²SCAN+rVV10 lattice constants. Its lowest two layers are held, as is the underside's ending of H. The top's reconstruction and cover were chosen, and weren't tested against others. For this record DFT relaxed all but the 64 held atoms of the slab's 158 (Si₁₁₂H₃₂Cl₁₄), in a periodic cell of 15.37 by 15.37 Å at 90° (2.36 nm²) that is 27.5 Å high. Any DFT that went into making the slab beforehand, as for its lattice constants, was done in our DFT code, another plane-wave PAW code.", "dft": "Plane-wave PAW DFT in VASP 6.6.1, with a cutoff of 500 eV, the single k-point (0.25, 0.25), Gaussian smearing of 0.02 eV and a dipole correction. Each gas is one molecule in a box, at the same cutoff. The PAW datasets are VASP's B_GW, C_GW_new, Cl_h, H_GW and Si, whose projectors are applied in real space on slabs. Structures were converged on r²SCAN+rVV10's own forces, to 0.03 eV/Å unless a doubt says otherwise, by our optimiser, in which a learned potential only chooses the next point. Each energy is then a single point from a fresh start, with its total moment held at a whole number. Where a closed shell on a slab had orbitals that polarise easily, or a narrow gap, a start with opposed moments was tried too, and a triplet if that won, if the gap was narrow or, in r²SCAN+rVV10, if one atom had filled and empty levels close together. A molecule with a small gap was tried at other total moments. Other methods began from r²SCAN+rVV10's moments, and on a slab kept an open shell's total. The lowest state is given, and that search can miss a lower one. The values in HSE06-D3(BJ), rev-vdW-DF2 and RPBE are such single points on r²SCAN+rVV10's structures, and not those methods' own minima or saddles. RPBE has no dispersion term, so can put a state that dispersion binds, as it does a large adsorbed molecule, far too high. Short launches in RPBE start each run, seed its spins, and print the charges of r²SCAN+rVV10's orbitals, which they then hold still. Their energies and forces, of which VASP can warn, aren't used.", "search": "Paths were searched with the potential PET-MAD (PET-MAD-S 1.6, learned from r²SCAN without spin), with D3(BJ) added. From 2 choices of reacting atoms it relaxed 100 poses with the bonds half made, tried to climb from 6 of them to saddles, and drove the bonds from 10 other starts, and found 7 paths, repeats included. 3 of the lowest paths were then tried in DFT. The record gives one that runs downhill from the gas if there is one, and otherwise the lowest, preferring those without side reactions. Each saddle has a negative curvature in DFT, and was followed down on both sides. A lower path, or another reaction altogether, may exist. Any barrier between the gas and the path's start wasn't searched for in DFT.", "clusters": "A value “on a cluster” is the slab's in HSE06-D3(BJ), plus the named method's less HSE06-D3(BJ)'s on C3H21BSi9, which is cut from each structure around the reacting atoms, with H on its 12 cut bonds. A gas is its own cluster. Those runs are PySCF's, all-electron and scalar-relativistic (X2C), with density fitting and no counterpoise correction. The functionals are in x2c-TZVPPall with added diffuse functions, and the VV10 and rVV10 terms are evaluated on densities that were converged without them. Whatever the cluster leaves out, such as most of a molecule's binding by dispersion, stays the hybrid's. As a test of the cut, the change from r²SCAN+rVV10 to HSE06-D3(BJ) in the reaction energy differs by 0.02 eV between cluster and slab, or 1% of that value. In six other cases, ωB97M-V's values on a cluster lay a mean 0.07 eV (6%) from its values on the whole slab in our DFT code, mostly binding more, and 0.19 eV (25%) for one adsorption.", "zero_point_terms": "They are harmonic, from the vibrations of 19 atoms at and around the reacting bonds, with all the others held. Each is for r²SCAN+rVV10's own states, and needn't suit a method whose value is between others. DFT's are from central differences of 0.03 Å, which soften the turning of an X–H, so that a free H₂'s or HF's reads up to about 200i cm⁻¹. "}, "known_errors": ["This sort of step missed our check against measurements. Against 3 measured activation energies of hydrides' and HCl's sticking on Si(001) and Ge(001), with zero-point terms added and the lowest of our mechanisms for each, r²SCAN+rVV10 was off by 0.33 eV on average (98% of their mean size), and too low in each. On the same structures the error was 0.26 eV (77%) in HSE06-D3(BJ), 0.21 eV (62%) in rev-vdW-DF2, 0.19 eV (57%) in RPBE. An apparent activation energy of sticking is only a rough measure of the saddle's energy from the gas. These checks, and any counts of repeated searches, are from calculations in our DFT code, another code. On our DFT code's structures for 81 cases, VASP's barriers and energies differed from that code's by a mean 0.016 eV in r²SCAN+rVV10 (1.4% of their mean size), by 0.009 eV or less in HSE06-D3(BJ) and RPBE (under 1%), and by 0.031 eV in rev-vdW-DF2 (3%). In the 38 quickest of 64 cases that were repeated whole, r²SCAN+rVV10's values differed by a median 0.013 eV (1%). But three of those searches ended with another path or site, and had values up to fourfold, or 1.5 eV, apart.", "In 94 random steps of this kind, a second search with two to four times the tries found a path more than 0.1 eV lower, or one with no barrier, in 6, where barriers averaged 1.0 eV. Six slower ones hadn't ended, and neither search can find a mechanism that wasn't among its routes.", "In our DFT code, a finer k-mesh moved barriers and reaction energies by under 0.01 eV on average (under 1%), and by 0.17 eV at most.", "Energies are electronic ones, extrapolated to no smearing, with no zero-point, thermal or entropy terms and no spin–orbit coupling. They hold for this slab and coverage, and the slab's size wasn't varied for this case."], "reacting_bonds": {"site_and_mechanism": "B(CH₃)₂ goes to a surface Si atom and CH₃ to the other", "bonds_to_form": ["B159–Si11", "C160–Si12"], "bonds_to_break": ["B159–C160"]}, "outcome": "One saddle was found on the path.", "values": [{"quantity": "barrier", "definition": "The energy of the saddle less that of the path's start.", "eV": {"r²SCAN+rVV10": 0.09, "HSE06-D3(BJ)": 0.11, "rev-vdW-DF2": 0.08, "RPBE": 0.47, "ωB97M-V on a cluster": 0.14}, "agreement": "The slab's 3 methods with dispersion span 0.03 eV.", "zero_point_term_to_add_eV": {"r²SCAN+rVV10": 0.02}}, {"quantity": "saddle's energy from the gas", "definition": "The energy of the saddle less that of the reactants apart. It's negative where the saddle lies below the gas's level.", "eV": {"r²SCAN+rVV10": -0.28, "HSE06-D3(BJ)": -0.36, "rev-vdW-DF2": -0.32, "RPBE": 0.84, "ωB97M-V on a cluster": -0.32}, "agreement": "The slab's 3 methods with dispersion agree on the sign, and span 0.08 eV, or 29% of r²SCAN+rVV10's value. RPBE, without dispersion, has the opposite sign to r²SCAN+rVV10.", "zero_point_term_to_add_eV": {"r²SCAN+rVV10": 0.02}}, {"quantity": "reverse barrier", "definition": "The energy of the saddle less that of the path's end.", "eV": {"r²SCAN+rVV10": 2.01, "HSE06-D3(BJ)": 1.96, "rev-vdW-DF2": 1.77, "RPBE": 1.89, "ωB97M-V on a cluster": 1.98}, "agreement": "The slab's 3 methods with dispersion span 0.24 eV, or 12% of r²SCAN+rVV10's value.", "zero_point_term_to_add_eV": {"r²SCAN+rVV10": -0.04}}, {"quantity": "largest rise", "definition": "Each method's own largest rise from one state to a later one, between the reactants and the products, among the states that it calculated. In r²SCAN+rVV10 it's from the path's start to the saddle.", "eV": {"r²SCAN+rVV10": 0.09, "HSE06-D3(BJ)": 0.11, "rev-vdW-DF2": 0.08, "RPBE": 0.84, "ωB97M-V on a cluster": 0.14}, "agreement": "The slab's 3 methods with dispersion span 0.03 eV.", "zero_point_term_to_add_eV": {"r²SCAN+rVV10": 0.02}}, {"quantity": "adsorption energy", "definition": "The energy of the path's start less that of the reactants apart. It's negative where the gas binds, before it reacts. Only places near the reacting sites were searched.", "eV": {"r²SCAN+rVV10": -0.38, "HSE06-D3(BJ)": -0.48, "rev-vdW-DF2": -0.4, "RPBE": 0.37, "ωB97M-V on a cluster": -0.46}, "agreement": "The slab's 3 methods with dispersion agree on the sign, and span 0.10 eV, or 26% of r²SCAN+rVV10's value. RPBE, without dispersion, has the opposite sign to r²SCAN+rVV10.", "zero_point_term_to_add_eV": {"r²SCAN+rVV10": 0.0}}, {"quantity": "reaction energy", "definition": "The energy of the path's end less that of the reactants apart. It's negative where the step releases energy. The product is the minimum in which this path ends, and may not be the lowest.", "eV": {"r²SCAN+rVV10": -2.29, "HSE06-D3(BJ)": -2.32, "rev-vdW-DF2": -2.09, "RPBE": -1.05, "ωB97M-V on a cluster": -2.3}, "agreement": "The slab's 3 methods with dispersion agree on the sign, and span 0.23 eV, or 10% of r²SCAN+rVV10's value. RPBE, without dispersion, has the same sign as r²SCAN+rVV10.", "zero_point_term_to_add_eV": {"r²SCAN+rVV10": 0.07}}], "rate_constants": {"about": "log₁₀ of rates in s⁻¹ over one saddle at one site, by harmonic transition-state theory. Each takes its method's energies, and r²SCAN+rVV10's quantum vibrations of the atoms that the zero-point terms cover, with those under 50 cm⁻¹ raised to that. The spread is that of the methods with dispersion. It isn't the whole error, since tunnelling, other paths, anharmonic motion and the other atoms' entropy are left out. None is given where a barrier is too low for the theory, or from a molecule that the method binds by under 3kT. They haven't been checked against measurements, and aren't rates of growth or etching.", "tables": [{"of": "From the gas over the saddle. It's for a free site and an ideal gas at 1 Torr, and holds while adsorbed molecules mostly desorb again. None is given where they would mostly fill the site.", "rates": [{"celsius": 400, "log10_per_second": {"r²SCAN+rVV10": 2.4, "HSE06-D3(BJ)": 3.0, "rev-vdW-DF2": 2.7, "RPBE": -6.0, "ωB97M-V on a cluster": 2.8}, "spread_in_decades": 0.6}, {"celsius": 600, "log10_per_second": {"r²SCAN+rVV10": 2.2, "HSE06-D3(BJ)": 2.6, "rev-vdW-DF2": 2.4, "RPBE": -4.3, "ωB97M-V on a cluster": 2.4}, "spread_in_decades": 0.4}, {"celsius": 800, "log10_per_second": {"r²SCAN+rVV10": 2.0, "HSE06-D3(BJ)": 2.4, "rev-vdW-DF2": 2.2, "RPBE": -3.2, "ωB97M-V on a cluster": 2.2}, "spread_in_decades": 0.4}, {"celsius": 1000, "log10_per_second": {"r²SCAN+rVV10": 2.0, "HSE06-D3(BJ)": 2.3, "rev-vdW-DF2": 2.1, "RPBE": -2.5, "ωB97M-V on a cluster": 2.1}, "spread_in_decades": 0.3}]}, {"of": "From the path's start over the saddle. The molecule can desorb instead, so this doesn't rank gases by how readily they react.", "rates": [{"celsius": 400, "log10_per_second": {"r²SCAN+rVV10": 9.9, "HSE06-D3(BJ)": 9.8, "rev-vdW-DF2": 10.0, "RPBE": null, "ωB97M-V on a cluster": 9.6}, "spread_in_decades": 0.4}, {"celsius": 600, "log10_per_second": {"r²SCAN+rVV10": 10.1, "HSE06-D3(BJ)": 10.0, "rev-vdW-DF2": 10.2, "RPBE": null, "ωB97M-V on a cluster": 9.8}, "spread_in_decades": 0.4}, {"celsius": 800, "log10_per_second": {"r²SCAN+rVV10": 10.2, "HSE06-D3(BJ)": 10.1, "rev-vdW-DF2": 10.3, "RPBE": null, "ωB97M-V on a cluster": 10.0}, "spread_in_decades": 0.3}, {"celsius": 1000, "log10_per_second": {"r²SCAN+rVV10": 10.3, "HSE06-D3(BJ)": 10.2, "rev-vdW-DF2": 10.3, "RPBE": null, "ωB97M-V on a cluster": 10.1}, "spread_in_decades": 0.2}]}, {"of": "Backwards from the path's end over the saddle.", "rates": [{"celsius": 400, "log10_per_second": {"r²SCAN+rVV10": -1.7, "HSE06-D3(BJ)": -1.3, "rev-vdW-DF2": 0.1, "RPBE": -0.8, "ωB97M-V on a cluster": -1.5}, "spread_in_decades": 1.8}, {"celsius": 600, "log10_per_second": {"r²SCAN+rVV10": 1.7, "HSE06-D3(BJ)": 2.0, "rev-vdW-DF2": 3.1, "RPBE": 2.4, "ωB97M-V on a cluster": 1.9}, "spread_in_decades": 1.4}, {"celsius": 800, "log10_per_second": {"r²SCAN+rVV10": 3.9, "HSE06-D3(BJ)": 4.1, "rev-vdW-DF2": 5.0, "RPBE": 4.4, "ωB97M-V on a cluster": 4.0}, "spread_in_decades": 1.1}, {"celsius": 1000, "log10_per_second": {"r²SCAN+rVV10": 5.4, "HSE06-D3(BJ)": 5.6, "rev-vdW-DF2": 6.3, "RPBE": 5.8, "ωB97M-V on a cluster": 5.5}, "spread_in_decades": 0.9}]}]}, "notes": ["HSE06-D3(BJ)'s exact exchange is on VASP's coarser grid (PRECFOCK = Fast). "], "states": {"about": "All of these are r²SCAN+rVV10's, unless a key names another method. An atom's number is its place in the cell, and a bonded neighbour is any atom within about 1.3 times the sum of the covalent radii, which at a saddle can be a mere contact. Energies count from the surface before the step, with any arriving gas far away. An imaginary wavenumber is from DFT's curvature along a direction that the optimiser's model gave, so its size is roughly a lower limit. A slab's gap and edges are those of the whole thin slab at its k-points, surface states and underside included, so they aren't the material's own. Those points omit Γ, so they can overstate even the slab's gap, and serve only to compare states. Where a molecule has no bound empty level, its LUMO is a state of its box. The dipole is the whole cell's, and is positive where its positive end is on top. Bader's charges are left out where their basins were doubtful, and on a slab with covalent bonds between like atoms, where their signs can mislead. Hirshfeld's are on another scale, and are usually several times smaller. ", "in_order": [{"state": "the surface before the step", "is": "a minimum", "bonded_neighbours_Å": {"Si11": "Si12 2.30, Si27 2.38, Si23 2.38", "Si12": "Si11 2.30, Si28 2.33, Si24 2.33"}, "hirshfeld_charges_e": {"Si11": -0.05, "Si12": 0.1}, "gap_eV": {"r²SCAN+rVV10": 1.16, "HSE06-D3(BJ)": 1.56}, "band_edges_from_the_vacuum_eV": {"r²SCAN+rVV10": {"highest_filled": -6.06, "lowest_empty": -4.9}, "HSE06-D3(BJ)": {"highest_filled": -6.31, "lowest_empty": -4.75}}, "dipole_e_Å": -1.1}, {"state": "the arriving gas", "is": "a molecule of BC₃H₉", "lengths_Å": {"B159–C160": 1.57}, "bonded_neighbours_Å": {"B159": "C160 1.57, C168 1.57, C164 1.57", "C160": "H162 1.09, H163 1.09, H161 1.10, B159 1.57"}, "hirshfeld_charges_e": {"B159": 0.2, "C160": -0.19}, "homo_lumo_gap_eV": {"r²SCAN+rVV10": 6.71, "HSE06-D3(BJ)": 7.55}}, {"state": "the path's start", "is": "a minimum", "energy_eV": -0.38, "lengths_Å": {"B159–Si11": 3.63, "C160–Si12": 3.16, "B159–C160": 1.58}, "bonded_neighbours_Å": {"Si11": "Si12 2.32, Si27 2.39, Si23 2.39", "Si12": "Si11 2.32, Si24 2.33, Si28 2.33", "B159": "C164 1.56, C168 1.56, C160 1.58", "C160": "H163 1.10, H161 1.10, H162 1.10, B159 1.58"}, "hirshfeld_charges_e": {"Si11": -0.03, "Si12": 0.14, "B159": 0.18, "C160": -0.2}, "gap_eV": {"r²SCAN+rVV10": 1.26, "HSE06-D3(BJ)": 1.65}, "dipole_e_Å": -0.96}, {"state": "the saddle", "is": "a saddle", "energy_eV": -0.28, "lengths_Å": {"B159–Si11": 3.01, "C160–Si12": 2.48, "B159–C160": 1.62}, "angles_deg": {"C160–B159–Si11": 109, "B159–C160–Si12": 84}, "bonded_neighbours_Å": {"Si11": "Si12 2.36, Si27 2.39, Si23 2.39", "Si12": "Si28 2.36, Si24 2.36, Si11 2.36", "B159": "C164 1.56, C168 1.56, C160 1.62", "C160": "H161 1.09, H163 1.09, H162 1.11, B159 1.62"}, "hirshfeld_charges_e": {"Si11": -0.03, "Si12": 0.16, "B159": 0.14, "C160": -0.17}, "gap_eV": {"r²SCAN+rVV10": 1.41, "HSE06-D3(BJ)": 1.82}, "dipole_e_Å": -0.76}, {"state": "the path's end", "is": "a minimum", "energy_eV": -2.29, "lengths_Å": {"B159–Si11": 2.05, "C160–Si12": 1.88, "B159–C160": 3.79}, "bonded_neighbours_Å": {"Si11": "B159 2.05, Si23 2.37, Si27 2.38, Si12 2.43", "Si12": "C160 1.88, Si24 2.36, Si28 2.36, Si11 2.43", "B159": "C168 1.55, C164 1.56, Si11 2.05", "C160": "H161 1.09, H162 1.09, H163 1.09, Si12 1.88"}, "hirshfeld_charges_e": {"Si11": 0.04, "Si12": 0.12, "B159": 0.13, "C160": -0.21}, "gap_eV": {"r²SCAN+rVV10": 1.84, "HSE06-D3(BJ)": 2.29}, "dipole_e_Å": -0.75}]}, "structures": {"about": "Positions in Å of the reacting groups and the atoms that hold them, with the vacuum along +z. The slab is periodic in its plane, so two bonded atoms may be printed a cell apart. The minima and saddles are r²SCAN+rVV10's.", "the path's start": "Si11 8.23 7.69 15.26; Si12 10.45 7.69 14.59; Si23 7.80 5.84 13.81; Si24 11.43 5.73 13.76; Si27 7.80 9.54 13.81; Si28 11.43 9.64 13.76; B159 10.05 7.67 18.40; C160 11.41 7.66 17.60; H161 11.59 8.57 17.00; H162 12.23 7.66 18.34; H163 11.58 6.76 17.00; C164 9.44 9.03 18.87; H165 9.63 9.88 18.21; H166 8.37 8.99 19.10; H167 9.94 9.28 19.82; C168 9.43 6.32 18.89; H169 9.94 6.08 19.84; H170 8.37 6.37 19.12; H171 9.62 5.46 18.24", "the saddle": "Si11 8.19 7.69 15.29; Si12 10.50 7.69 14.79; Si23 7.81 5.84 13.82; Si24 11.41 5.75 13.78; Si27 7.81 9.54 13.82; Si28 11.41 9.62 13.77; B159 10.15 7.69 17.58; C160 11.66 7.70 16.98; H161 12.11 8.61 16.58; H162 12.06 7.69 18.02; H163 12.12 6.80 16.56; C164 9.59 9.05 18.12; H165 9.75 9.92 17.48; H166 8.53 9.00 18.39; H167 10.14 9.27 19.05; C168 9.60 6.33 18.11; H169 10.16 6.11 19.04; H170 8.54 6.37 18.38; H171 9.76 5.47 17.47", "the path's end": "Si11 8.43 7.68 15.12; Si12 10.85 7.68 15.03; Si23 7.79 5.80 13.82; Si24 11.42 5.79 13.74; Si27 7.80 9.57 13.81; Si28 11.43 9.59 13.77; B159 7.91 7.78 17.10; C160 11.68 7.61 16.72; H161 11.58 8.56 17.25; H162 11.25 6.81 17.33; H163 12.74 7.40 16.59; C164 8.76 8.73 18.01; H165 9.38 9.48 17.52; H166 8.14 9.22 18.77; H167 9.44 8.07 18.57; C168 6.84 6.88 17.76; H169 6.18 7.47 18.40; H170 6.22 6.26 17.10; H171 7.37 6.20 18.44"}, "run_times": ["relaxations with the learned potential PET-MAD and D3(BJ) (158 atoms): 81 s on 8 vCPUs (AMD EPYC).", "search for the step's paths with the learned potential PET-MAD and D3(BJ) (171 atoms): 3,950 s on 16 vCPUs (AMD EPYC).", "single points of a molecule or a capped cluster in HSE06-D3(BJ), ωB97M-V, r²SCAN+rVV10, in a triple-zeta basis, in PySCF, 2 runs (13 to 21 atoms): 38 to 284 s each on 8 vCPUs (AMD EPYC, Intel Xeon).", "single points of a molecule or a capped cluster in HSE06-D3(BJ), ωB97M-V, r²SCAN+rVV10, in a triple-zeta basis, in PySCF, 3 runs (34 atoms): 431 to 437 s each on 16 vCPUs (AMD EPYC, Intel Xeon)."]}